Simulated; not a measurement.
{"formula": "C12H8AgF3N2O4S", "space_group": "P-1", "property": "band gap", "method": {"name": "HSE06, without phonons or spin–orbit coupling, but for the values that name the coupling", "program": "dft", "known_error": ""}, "notes": ["HSE06's band edges were sought on its k-mesh, at points where the ground state's bands lie at or near their edges, and where its own levels pointed to a narrower gap. So a place that symmetry doesn't fix is usually taken from those bands, and is only rough.", "Coordinates of k are in the reciprocal axes of the conventional cell."], "values": {"band_gap_eV": 3.25, "gap_type": "indirect, but nearly direct", "valence_top_at": "zone-boundary point k = (0.5, 0.5, 0.5)", "conduction_bottom_at": "zone-boundary point k = (0, 0.5, 0)", "least_direct_gap_eV": 3.26, "least_direct_gap_at": "near k = (0.21, 0.53, 0.26)", "band_gap_with_spin_orbit_eV": 3.23}, "structure": {"cell": {"a": 8.78, "b": 8.995, "c": 9.994, "alpha": 91.5, "beta": 73.75, "gamma": 64.61}, "sites": [["Ag", "2i", 0.0923, 0.0513, 0.2114], ["C", "2i", 0.0043, 0.5654, 0.7816], ["C", "2i", 0.0141, 0.2702, 0.483], ["C", "2i", 0.0067, 0.5735, 0.1686], ["C", "2i", 0.0191, 0.1702, 0.5866], ["C", "2i", 0.1413, 0.6535, 0.5528], ["C", "2i", 0.1563, 0.5519, 0.0594], ["C", "2i", 0.1614, 0.536, 0.6572], ["C", "2i", 0.2625, 0.2574, 0.0511], ["C", "2i", 0.2693, 0.7821, 0.3801], ["C", "2i", 0.2863, 0.679, 0.4808], ["C", "2i", 0.287, 0.3905, 0.0001], ["C", "2i", 0.4729, 0.8638, 0.7175], ["O", "2i", 0.1357, 0.0457, 0.858], ["O", "2i", 0.2488, 0.7436, 0.8039], ["O", "2i", 0.3023, 0.4113, 0.6355], ["O", "2i", 0.3276, 0.8621, 0.9826], ["N", "2i", 0.1213, 0.2777, 0.1595], ["N", "2i", 0.1189, 0.8576, 0.3467], ["H", "2i", 0.1013, 0.3037, 0.7845], ["H", "2i", 0.1298, 0.2881, 0.432], ["H", "2i", 0.1375, 0.1081, 0.6168], ["H", "2i", 0.1691, 0.6584, 0.0206], ["H", "2i", 0.3595, 0.1297, 0.0051], ["H", "2i", 0.379, 0.8069, 0.3251], ["H", "2i", 0.4066, 0.3666, 0.9149], ["H", "2i", 0.4095, 0.6237, 0.5048], ["S", "2i", 0.2735, 0.8806, 0.8566], ["F", "2i", 0.3938, 0.2912, 0.3084], ["F", "2i", 0.4383, 0.8991, 0.5968], ["F", "2i", 0.4705, 0.0298, 0.2438]], "relaxed_in": "r²SCAN+rVV10", "starting_structure": "a measured one from the Crystallography Open Database"}, "ground_state": {"method": "r²SCAN+rVV10", "program": "dft", "energy_above_hull_meV_per_atom": 317, "band_gap_eV": 2.05, "magnetic_order": "none"}, "notes_on_the_results": {"notes": ["The gap with spin–orbit coupling is HSE06's, less the 0.02 eV that the coupling takes from the gap in r²SCAN on this structure.", "The remaining notes are on the crystal's structure and ground state.", "Its volume ends 8% smaller than in the measured structure from which it began. The calculation leaves out thermal and zero-point expansion."]}, "run_times": {"this_property": ["HSE06 single point with band energies (62 atoms, 18 k-points, bands at 7 k-points): 52 s on 32 vCPUs (Intel Xeon).", "r²SCAN single point, 2 runs (62 atoms): 13 s (18 k-points) and 38 s (60 k-points) on 16 vCPUs (Intel Xeon).", "r²SCAN single point with band energies, 3 runs (62 atoms, 18 k-points): from 14 s (bands at 44 k-points) to 22 s (bands at 78 k-points) on 16 vCPUs, summing to 54 s.", "r²SCAN+SOC single point with band energies (62 atoms, 18 k-points, with a search for the band edges over many further k-points): 56 s on 16 vCPUs (Intel Xeon).", "Together these used 71 vCPU-minutes.", "Of these, the runs added for a study of the band edges with spin–orbit coupling (methods run: r²SCAN, r²SCAN+SOC) used 43 vCPU-minutes.", "A calculation may also rest on runs that weren't added for it."]}}